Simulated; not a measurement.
{"formula": "Nd4InSbS9", "space_group": "P4_32_12", "property": "an insulator's band gap by Slater's half-occupation idea, a semilocal stand-in for GW", "method": {"name": "the DFT-1/2 method, starting from the crystal as relaxed in r²SCAN", "program": "VASP 6.6.1; Quantum ESPRESSO 7.5 for the free atoms' tabulated potentials", "run_in": "PBEsol-1/2", "in_general": "Ferreira, Marques and Teles's method (2008) adds to PBEsol the change in an atom's potential on losing half an electron, cut off to give the widest gap. It is self-consistent, without spin–orbit coupling. Against Tran and Blaha's measured gaps (2017), ours average 0.3 eV too wide for 32 semiconductors (at worst 1.0), and too narrow for five wide-gap oxides (0.5), seven wide-gap halides (1.0), and copper(I) oxide and halides (0.9). Quantum ESPRESSO's atomic code gives that change in the potential, and VASP the levels. Our own scripts trim the change, add it to the PAW data, choose the shells and radii, and find the band edges.", "caveats": ["Its base functional and its rule for d shells were kept here partly because the alternatives overshot measured gaps further, and this crystal may have been among those compared.", "Our PAW files hold the 4f electrons of Nd in the core, as those of a trivalent ion, so its 4f moments and levels are left out unless a method treats that shell by name."]}, "structure": {"cell": {"a": 10.209, "c": 28.038}, "sites": [["Nd", "8b", -0.0006, 0.2346, 0.3007], ["Nd", "8b", 0.0099, 0.3482, 0.4476], ["Nd", "8b", 0.057, 0.7262, 0.5934], ["Nd", "8b", 0.0599, 0.2748, 0.5892], ["In", "8b", 0.0118, 0.7951, 0.4537], ["Sb", "8b", 0.0093, 0.1368, 0.8065], ["S", "4a", 0.1949, 0.1949, 0], ["S", "4a", 0.8189, 0.8189, 0], ["S", "8b", -0.0017, 0.4968, 0.7821], ["S", "8b", 0.0048, 0.6013, 0.4016], ["S", "8b", 0.0042, 0.9854, 0.398], ["S", "8b", 0.0133, 0.1729, 0.7119], ["S", "8b", 0.0213, 0.812, 0.7], ["S", "8b", 0.1755, 0.7015, 0.8737], ["S", "8b", 0.1881, 0.2984, 0.3721], ["S", "8b", 0.1974, 0.7987, 0.9928]], "relaxed_in": "r²SCAN", "starting_structure": "a measured one from the Crystallography Open Database"}, "values": {"band_gap_in_PBEsol-1/2_in_eV": 3.33, "excess_of_the_least_direct_gap_over_the_band_gap_in_PBEsol-1/2_in_eV": 0}, "notes_on_the_results": {"notes": ["Band gap in PBEsol-1/2, by VASP, on the structure that r²SCAN gave: 3.33 eV, direct, at Γ.", "In plain PBEsol, the valence top's projection on the atoms' orbitals is 84% S p. Half an electron was taken from S 3p.", "The radius was scanned on a coarser k-mesh, where plain PBEsol gives a gap of 2.12 eV. With S 3p's potential cut off at 1.57, 1.83 and 2.14 Å, the gap is 3.15, 3.33 and 3.17 eV, so 1.84 Å was taken, at the peak of a curve through those.", "With the correction, the projection is 83% S p at the valence top, and 33% Nd d, 22% In s, 17% S p and 11% Sb p at the conduction bottom.", "Band gap in r²SCAN itself, by our DFT code in the ground state: 2.59 eV, direct, at Γ."]}, "run_times": {"this_calculation": ["VASP, PBEsol-1/2 ground state and band-edge search, with the coarser runs that choose the correction (120 atoms, 9 k-points): 16 h on 60 vCPUs (AMD EPYC)."]}}